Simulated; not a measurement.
{"formula": "BaNb3S6", "space_group": "P6_3/mcm", "property": "optical response and colour of a metal", "method": {"name": "r²SCAN", "program": "dft", "known_error": "In our tests on 21 metals, its reflectance near 633 nm missed the measured one by 4 percentage points in the median, but by 19 to 28 in copper, TiN and AuAl₂, and in an earlier test by 38 in VN."}, "notes": ["The spectrum is that of independent particles, without local fields or spin–orbit coupling. The free electrons' damping isn't calculated, but taken as 0.1 eV. The transitions between bands are smeared by 0.1 eV, and their lifetimes, which would smooth peaks and dips, are left out.", "A reflectance is a flat surface's at normal incidence, and the colour is that of its mirror reflection in daylight. They and ε are means over polarisations. The film is free-standing and has that mean ε, and the sunlight is AM1.5G. The sphere is far smaller than the wavelength, and a value for a range is a mean over photon energy. The dip is the lowest clear local minimum from 390 to 750 nm, and its place is only rough.", "The lowest plasmon is taken as the first energy at which ε₁ rises through zero with an ε₂ under 2, or under 5 if that zero is sharp. The strongest peak of energy loss can lie far higher."], "structure": {"cell": {"a": 5.856, "c": 15.876}, "sites": [["Ba", "2b", 0, 0, 0], ["Nb", "2a", 0, 0, 0.25], ["Nb", "4c", "1/3", "2/3", 0.25], ["S", "12k", 0.3361, 0, 0.1528]], "relaxed_in": "r²SCAN", "starting_structure": "a guess, made by putting other elements into another crystal's structure, and relaxing or resizing it with learned potentials"}, "values": {"unscreened_plasma_energy_of_free_electrons_eV": 1.93, "least_unscreened_plasma_energy_over_polarisations_eV": 0.32, "polarisation_of_plasmon_and_onset": "across c", "lowest_plasmon_eV": 0.75, "interband_onset_eV": null, "width_of_clear_window_above_plasmon_eV": 1.1, "reflectance_percent": {"450 nm": 36, "550 nm": 34, "633 nm": 31, "650 nm": 31}, "permittivity_at_633_nm": {"ε1": 12, "ε2": 3.1}, "dip_in_reflectance": {"wavelength_nm": 420, "reflectance_percent": 34}, "interband_ε2": {"0.5 eV": 0.27, "0.75 eV": 0.0, "1 eV": 0.0, "1.25 eV": 0.0, "1.5 eV": 0.0, "2 eV": 3.3, "3 eV": 8.0, "5 eV": 11}, "colour_CIELAB": {"L*": 65, "a*": -3, "b*": -3, "C*": 4}, "sunlight_absorbed_by_an_opaque_piece_percent": 71, "daylight_through_a_10_nm_film_percent": 46, "width_of_hyperbolic_range_eV": 0.39, "absorption_of_a_small_sphere_in_water_um2_per_um3": {"400 to 700 nm": 7.4, "700 to 1350 nm": 0.34}, "mean_interband_ε2_from_800_to_2500_nm": 0.02}, "ground_state": {"method": "r²SCAN", "program": "dft", "energy_above_hull_meV_per_atom": 0, "magnetic_order": "none"}, "notes_on_the_results": {"notes": ["The free electrons' plasma energy is 1.93 eV (2.4 across c and 0.3 along c). The plasmon is given for light polarised across c, where the crystal conducts best. With the transitions between bands, the lowest plasmon lies at 0.75 eV, where that polarisation's ε₁ rises through zero and ε₂, with the free electrons' part, is 1.3. By axis, the lowest plasmons are: 0.75 eV across c and 7.20 eV along c.", "Up to 8 eV, the mean ε₂ of the transitions between bands has local peaks of 12 at 2.6 eV, 11 at 4.9 eV and 10 at 6.2 eV. For light polarised across c, the ε₂ of the transitions between bands is already over 1 at 0.3 eV, the lowest energy that is looked at, so no onset is given. But it falls under 1 higher up. Counting only energies below 5 eV, it stays there longest from 0.37 eV, and that stretch ends at 1.85 eV. It stays under 1 from the plasmon up to 1.85 eV, which is a clear window of 1.10 eV.", "At 633 nm, by axis, ε is 15 + 3.2i across c and 6.6 + 3.0i along c. Depending on the polarisation, it reflects 36% across c and 22% along c, a contrast of 14 points.", "Between 0.5 and 5 eV, a small sphere of it in water absorbs with its most prominent peak at 3.48 eV, where its cross-section for each volume is 47 μm² per μm³ and ε is −1.5 + 4.5i for the polarisation that absorbs most. The sphere's plasmon needs ε₁ near −3.5 and a small ε₂.", "From 0.3 eV, the lowest energy that is looked at, to 0.69 eV the crystal is hyperbolic: ε₁ is negative for one polarisation and positive for another, and in both larger in size than ε₂. The loss matters least at 0.47 eV, where ε is −15 + 5.6i across c and 6.4 + 0.32i along c. Its upper end is set by the negative ε₁, and just beyond it ε is −1.6 + 1.6i across c."]}, "run_times": {"this_property": ["r²SCAN single point with independent-particle optics (20 atoms, 192 k-points, 257 bands, k·p interpolation between the k-points): 2.7 min on 4 vCPUs (AMD EPYC)."]}}